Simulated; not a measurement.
{"property": "binding of a point defect to a dislocation", "host": "InP", "host_structure": "zinc-blende", "dislocation": "30° Shockley partial", "burgers_vector": "1/6⟨112⟩, 2.41 Å long", "line": "⟨110⟩", "glide_plane": "{111}", "core": "In core", "form": "glide set, with its core atoms paired along the line", "defect": "interstitial O", "series": ["Interstitials at the 30° Shockley partial (In core) in InP, by defect", "Interstitial O at the dislocations of InP, by dislocation"], "definition": "The defect's energy in the perfect crystal less that at its best place found at the core, each over the same cell without it, so that a positive value means attraction. The defect is defined by the atoms added and removed, and may take any shape. The main value has the Fermi level 65% of the way up each method's own gap, which is about as near to the middle as the clean cores stay neutral in HSE06, and on each side the charge that HSE06 makes stable there, among those found. The cores' own bands keep their filling.", "cell": "A periodic cell of 576 atoms, 16.7 Å long along the line, has two straight dislocations of opposite sign, joined by a ribbon of intrinsic stacking fault. Each lies 20 Å from the nearest other, and the cell was strained to cancel its mean stress, except along the line. The two cores are chemically unlike, and can carry opposite charges, which shifts each one's electrostatic potential. One dislocation takes the defect.", "method": "Plane-wave PAW DFT in our DFT code, at 0 K, with no vibrations or spin–orbit coupling. Every run has a cutoff of 330 eV (the middle of its fade, and below the program's default for many elements) and Gaussian smearing of 0.01 eV. r²SCAN relaxed the structures, at its own lattice. The values in HSE06 and a dielectric-dependent r²SCAN hybrid (10.3% exact exchange, which is 1/ε∞ in r²SCAN) are single points on those. Each supercell's energy follows our DFT code's search for lower electronic states, magnetic ones included. The reference is a perfect supercell of 576 atoms with the same length along the line. Forces are under 0.02 eV/Å, at the k-point (¼, ¼, ¼). Charged cells have Kumagai and Oba's correction, with r²SCAN's static permittivity (a mean of 12.7), and the two cells are aligned by the potential at the atoms farthest from the cores. A charge counts only where our own test finds its carriers bound to the defect, and not spread through the cell or along a core. A carrier that only a hybrid's own relaxation would trap is missed.", "search": "At the core the learned potential PET-MAD made 96 relaxations, from unlike hollows and other places and from random leaps. At each charge of the main search another learned potential relaxed 76 starts. In 192 more in all, the interstitial had changed places with a near atom. DFT relaxed 23 structures: the lowest of those, and at other charges its own lowest and some with a bond opened. The perfect crystal was searched likewise, with 5 in DFT. At the charge 0 HSE06 prefers a state at the core whose place or spin is like the crystal's, and which lies 0.17 eV above r²SCAN's best in r²SCAN, so every method takes that one.", "known_errors": "This kind of calculation missed its small check against measurements. In Si, r²SCAN binds neutral O 44% and neutral B 90% more strongly than measured, and neutral Au 53% more weakly, though measurements average over sites. A weaker check of sites, mostly against images of nitride alloys, passed with 9 of 10: in eight cases in GaN, AlN and diamond (four from one experiment) r²SCAN puts the solute on the observed side of the core, as its size alone would, and in GaN it picks the dislocation that gathers more Al, but not the one that gathers more Mg. Binding energies in other hosts, and the charge levels, are unchecked. In 15 repeats, a cell with 1.8 times the atoms changed r²SCAN's binding by 0.025 eV (3%) on average, and by up to 0.08 eV (20%) for a charged dopant in GaAs. In 5, a longer line changed it by 0.016 eV (1%) on average. In 29 random cases, two searches from different seeds, one twice as wide and neither with exchanges of atoms, gave main values within 0.05 eV in 25. For a vacancy and an interstitial in SiC they differed by 0.6 and 0.7 eV (19 and 66%). In 6 cases the energy at some charge differed by over 0.1 eV, so the other charges and the levels are less sure. On 67 bindings in 14 semiconductors, r²SCAN in VASP differed by 0.024 eV (2%) on average, and at most by 0.18 eV (43%), for Cu in InP. That leaves out five in which VASP ended in another spin state, and those in which it gave no value. In 58 tests of r²SCAN, PBEsol and RPBE on small cells, these settings gave forces within 0.5% of those at 600 eV with the default cores.", "doubts": ["Some of these results are doubtful; see the notes after them."], "charge": {"at_the_core": 0, "in_the_perfect_crystal": 0}, "binding_energy_eV": {"r²SCAN": 0.68, "HSE06": 0.71, "dielectric-dependent r²SCAN hybrid": 0.7}, "agreement": "All find attraction. They span 0.03 eV, or 4% of their mean size.", "by_charge": {"+3": {"r²SCAN at the core": "1 P + 2 In at 1.66–2.32 Å, 1.0 μB, but not stable while the clean core is neutral, so the core itself may hold these carriers", "r²SCAN in the perfect crystal": "not calculated"}, "+2": {"r²SCAN at the core": "1 P + 1 In at 1.65–2.28 Å, 0.0 μB", "r²SCAN in the perfect crystal": "not calculated"}, "+1": {"r²SCAN at the core": "4 In at 2.07–2.52 Å, 1.0 μB", "r²SCAN in the perfect crystal": "not calculated"}, "0": {"r²SCAN at the core": "1 P + 1 In at 1.58–2.10 Å, 0.0 μB", "r²SCAN in the perfect crystal": "1 P + 1 In at 1.58–2.05 Å, 0.0 μB", "binding_eV": {"r²SCAN": 0.68, "HSE06": 0.71}}, "−2": {"r²SCAN at the core": "leaves electrons in a band", "r²SCAN in the perfect crystal": "leaves electrons in a band"}}, "charge_levels": {"about": "Transitions between the charges that count, in eV above the perfect crystal's valence edge, so with no shallow, hydrogen-like ones. HSE06 has only the charges that r²SCAN makes stable in or near its gap, at the core or in the crystal. The core's are given only within the window in which the clean core stays neutral, as judged by the clean array's bands and by opening a bond to trap two carriers.", "r²SCAN": {"crystal's_gap": 1.03, "in_the_perfect_crystal": "none found", "window": [0.56, 1.01], "at_the_core": {"+2/+1": 0.62, "+1/0": 0.62}, "binding_eV_with_the_Fermi_level_at_the_window's_ends": [0.8, 0.68]}, "HSE06": {"crystal's_gap": 1.36, "in_the_perfect_crystal": "none found", "window": [0.83, 1.33], "at_the_core": "none found", "binding_eV_with_the_Fermi_level_at_the_window's_ends": [0.73, 0.71]}}, "by_place": {"about": "r²SCAN's binding at each unlike place that it relaxed, with the charge 0 there and in the perfect crystal.", "columns": ["x from the core's middle (Å)", "y", "the clean site's volume (% over the crystal's)", "nearest atoms", "binding (eV)"], "rows": [[-0.6, -3.0, 3.5, "1 P + 1 In at 1.58–2.10 Å", 0.68], [-0.7, 1.3, 1.5, "4 In at 2.08–2.49 Å", 0.85], [0.8, 1.0, 2.1, "3 In at 2.05–2.23 Å", 0.8], [-0.6, -2.9, 2.8, "1 P + 1 In at 1.58–2.10 Å", 0.72], [0.5, -2.8, 2.1, "1 P + 1 In at 1.59–2.09 Å", 0.54], [-0.7, 0.2, 2.3, "1 P + 1 In at 1.59–2.10 Å", 0.43], [0.9, 0.3, 2.8, "1 P + 1 In at 1.65–2.26 Å", 0.0]]}, "structures_in_r²SCAN": {"about": "Of the main states. Atoms are given in Å from the guest, with z along the line, and at the core y normal to {111}. The crystal's nearest neighbours are 2.56 Å apart. An interstitial's clean site is the six nearest atoms of the clean cell. A Löwdin charge depends on its basis, and suits only a comparison of the two places.", "clean_core": {"period_ang": 8.35, "in_8.35_ang_of_line": {"rings_of_3_4_5_or_7_atoms": {"5": 3}, "atoms_without_their_four_usual_neighbours": {"In bonded to 1 In and 3 P": 2}}, "shortest_and_longest_bonds_ang": {"In–P": [2.51, 2.65], "In–In": [2.8, 2.8]}, "least_and_greatest_bond_angle_deg": [89, 128]}, "at_the_core": {"ang_from_the_core's_middle": 3.1, "side": "away from the extra half-plane (stretched)", "clean_site's_Voronoi_volume_percent_over_the_crystal's": 3.5, "electron's_potential_energy_at_the_clean_site_over_the_far_atoms'_eV": 0.0, "nearest_atoms": "1 P + 1 In at 1.58–2.10 Å", "host_atoms_that_moved_over_0.3_bonds": 0, "Lowdin_charge_e": -0.76, "moment_added_to_the_cell_muB": 0.0, "atoms": ["O 0.00 0.00 0.00", "P 0.29 -0.66 1.40", "In -1.45 0.38 -1.46", "In 2.68 0.20 1.78", "P 0.06 -0.56 -3.23", "In -1.27 0.22 3.20", "In 0.09 -3.23 1.29", "In 2.49 0.21 -2.52", "P -1.51 2.89 -1.53", "P 3.73 -0.67 -0.43", "P -3.74 -0.67 -1.13", "P -1.64 2.71 2.68", "P 1.25 -4.04 -0.84", "In 0.03 -3.14 -2.96", "P 2.75 2.75 2.06", "P 2.91 2.71 -2.11", "In -2.75 3.62 0.57"]}, "in_the_perfect_crystal": {"nearest_atoms": "1 P + 1 In at 1.58–2.05 Å", "host_atoms_that_moved_over_0.3_bonds": 0, "Lowdin_charge_e": -0.77, "moment_added_to_the_cell_muB": 0.0, "relaxation_volume_from_the_cell's_pressure_ang3": 13.8, "atoms": ["O 0.00 0.00 0.00", "P 0.23 1.51 0.42", "In 0.28 -1.97 0.51", "In -0.98 2.24 -1.67", "P 1.54 -2.42 -1.63", "P -2.21 -2.42 0.53", "In 2.72 2.07 0.51", "In -0.94 2.06 2.62", "P 0.27 1.16 -3.64", "P -3.31 1.16 -1.57", "P 1.52 -2.33 2.67", "In 0.27 -1.40 -3.61", "In -3.29 -1.40 -1.56", "P 3.88 1.13 -1.57", "P -3.32 1.13 2.60", "In 3.90 -1.44 -1.56", "In -3.33 -1.44 2.61"]}}, "notes_on_the_results": {"doubts": ["The main values are for the charge and the state that HSE06 prefers at the core. At that charge r²SCAN's own best binds by 0.17 eV more, and it may prefer another charge, so the methods agree more than they otherwise would."]}, "run_times": ["r²SCAN relaxation of the host alone in the dipole's cell, with a search for lower electronic states, in our DFT code (576 atoms): 53 s on one H100.", "a search of a defect's sites and shapes, with the learned potential PET-MAD, 2 runs (576 atoms): 333 to 362 s each on 16 vCPUs (AMD EPYC, Intel Xeon).", "r²SCAN relaxation of the defect in the dipole's cell, with a search for lower electronic states, in our DFT code, 23 runs (577 atoms): 54 to 180 s each on one H100.", "relaxations with a learned potential, and not DFT, 12 runs (577 atoms): 9 to 25 s each on one shared H100.", "r²SCAN relaxation of the host after the guest has left, in the dipole's cell, with a search for lower electronic states, in our DFT code, 7 runs (576 atoms): 52 to 71 s each on one H100.", "HSE06 single point of the defect in the dipole's cell, with a search for lower electronic states, in our DFT code, 4 runs (577 atoms): 136 to 141 s each on one H100.", "HSE06 single point of the host alone in the dipole's cell, with a search for lower electronic states, in our DFT code (576 atoms): 116 s on one H100.", "r²SCAN relaxation of carriers that the clean core traps, in the dipole's cell, with a search for lower electronic states, in our DFT code, 2 runs (576 atoms): 49 to 128 s each on one H200.", "HSE06 single point of carriers that the clean core traps, in the dipole's cell, with a search for lower electronic states, in our DFT code (576 atoms): 108 s on one H200.", "dielectric-dependent r²SCAN hybrid single point of the defect in the dipole's cell, with a search for lower electronic states, in our DFT code, 2 runs (577 atoms): 171 to 179 s each on one H100.", "dielectric-dependent r²SCAN hybrid single point of the host alone in the dipole's cell, with a search for lower electronic states, in our DFT code (576 atoms): 146 s on one H200.", "r²SCAN relaxation of the host alone in the perfect supercell, with a search for lower electronic states, in our DFT code (576 atoms): 46 s on one H100.", "r²SCAN relaxation of the defect in the perfect supercell, with a search for lower electronic states, in our DFT code, 5 runs (577 atoms): 53 to 61 s each on one H100.", "HSE06 single point of the defect in the perfect supercell, with a search for lower electronic states, in our DFT code (577 atoms): 139 s on one H100.", "HSE06 single point of the host alone in the perfect supercell, with a search for lower electronic states, in our DFT code (576 atoms): 111 s on one H200.", "dielectric-dependent r²SCAN hybrid single point of the defect in the perfect supercell, with a search for lower electronic states, in our DFT code (577 atoms): 171 s on one H100.", "dielectric-dependent r²SCAN hybrid single point of the host alone in the perfect supercell, with a search for lower electronic states, in our DFT code (576 atoms): 148 s on one H200."]}